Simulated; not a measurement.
{"formula": "Ba4LaMn3O12", "space_group": "R-3m", "property": "magnetic ground state among collinear orders", "method": {"name": "r²SCAN+U (U = 1.7 eV on Mn)", "program": "dft", "known_error": "On oxides and halides with a U in our tests, it told rightly whether a magnet has a net moment or is an antiferromagnet in 158 of 184, missed measured ordered moments by 0.3 μB on average, and gave an order to 10 of 11 that really have none. Its competing phases and elements may have used one too. Put on one zero, their energies agreed within 0.13 meV per atom in nine of ten, but about one magnetic run in fifty ended in another state."}, "notes": ["The moments are spins alone, and a site's is that within a sphere whose radius is about 0.4 of its atom's shortest bond.", "A label such as Mn1 counts that element's sites, in the structure's order.", "The polarisation is averaged over about 0.1 eV.", "Moments that are too large can reverse the polarisation's sign, as they do in iron."], "caution": "Some of these results are doubtful; see the notes after them.", "structure": {"cell": {"a": 5.828, "c": 29.748}, "sites": [["Ba", "6c", 0, 0, 0.131], ["Ba", "6c", 0, 0, 0.2737], ["La", "3a", 0, 0, 0], ["Mn", "3b", 0, 0, 0.5], ["Mn", "6c", 0, 0, 0.4137], ["O", "18h", 0.146, 0.854, 0.4598], ["O", "18h", 0.1553, 0.8447, 0.6166]], "relaxed_in": "r²SCAN+U (U = 1.7 eV on Mn)", "starting_structure": "a guess, made by putting other elements into another crystal's structure, and relaxing or resizing it with learned potentials"}, "values": {"magnetic_order": "ferromagnetic", "kind_of_order_is_decided_in_this_method": false, "net_moment_μB_per_formula_unit": 8.24, "magnetisation_T": 0.33, "site_moments_μB": {"Mn1": 2.56, "Mn2": 2.42, "O2": -0.04}, "spin_polarisation_at_fermi_level_percent": 74, "list_of_orders": [{"order": "parallel spins", "energy_meV_per_magnetic_atom": 0}, {"order": "spins opposed in none of the Mn1–Mn2 pairs at 2.57 Å, 2/3 of the Mn1–Mn1 pairs at 5.83 Å and 2/3 of the Mn2–Mn2 pairs at 5.85 Å", "energy_meV_per_magnetic_atom": 0.6}, {"order": "spins opposed in half of the Mn1–Mn2 pairs at 2.57 Å, none of the Mn1–Mn1 pairs at 5.83 Å and none of the Mn2–Mn2 pairs at 5.85 Å", "energy_meV_per_magnetic_atom": 5.4}, {"order": "spins opposed in all of the Mn1–Mn2 pairs at 2.57 Å, none of the Mn1–Mn1 pairs at 5.83 Å and none of the Mn2–Mn2 pairs at 5.85 Å", "energy_meV_per_magnetic_atom": 7.3}]}, "ground_state": {"method": "r²SCAN+U", "program": "dft", "energy_above_hull_meV_per_atom": 45}, "notes_on_the_results": {"notes": ["By their coarse meshes of k-points, the list's energies can be several meV off.", "The magnetic order is undecided, since the lowest states are too close to rank with confidence. The values are for one of them.", "This is the lowest state found from 22 collinear starts. The list's distances and energies, per Mn, are from rougher runs with fewer k-points, on the structure relaxed from parallel spins. The list leaves out further states, from +7.8 up.", "The electrons with a U may settle in several states, and this is the lowest that a search found in this cell.", "The ground state's Fermi level lies about 0.2 eV below a gap of about 2.7 eV, with 1 hole between them for every 20 atoms. A functional without exact exchange, or a high symmetry, can spread out a carrier that the real crystal traps. It isn't a half-metal: the minority spin has a gap of 2.77 eV, but the Fermi level lies 0.10 eV below it.", "The crystal comes out as a metal with its U, which suits insulators: a U favours moments, and an order of charges or orbitals that would open a gap can be missed."]}}